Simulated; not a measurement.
{"material": "amorphous Si₅Te₄₉Se₄₆", "nominal_atomic_percent": {"Se": 46.0, "Si": 5.0, "Te": 49.0}, "how_its_cells_were_made": "A learned potential (a NEP) cooled 6 melts of about 100 atoms (starting temperature 1200 K) at 0.7 K/ps, under 0.3 GPa, and another, PET-MAD, annealed them. VASP, in r²SCAN+rVV10 without spin, then relaxed each glass's atoms and volume at 0 K. The melts were cooled under a load, which was chosen to bring six trial glasses near their measured densities. So fast a quench leaves more disorder than a real glass has, and the composition may really crystallise or unmix.", "cell": "Number 5 of 6. One cell's values scatter about the glass's.", "atoms_in_the_cell": {"Se": 46, "Si": 5, "Te": 49}, "structure": {"method": "A learned potential's quench, last relaxed in r²SCAN+rVV10 by our DFT code.", "cubic_cell_side_angstrom": 14.963, "positions_angstrom": {"Se": [[1.6, 9.17, 2.45], [1.66, 1.0, 6.8], [7.69, 6.39, 5.27], [11.14, 5.67, 13.1], [14.5, 1.09, 2.46], [6.7, 11.79, 3.54], [3.93, 13.18, 5.77], [12.65, 9.41, 1.95], [14.19, 11.82, 11.53], [9.29, 9.44, 5.7], [14.41, 4.61, 5.93], [11.76, 3.31, 1.04], [0.66, 9.35, 13.95], [13.33, 5.0, 9.96], [1.26, 3.78, 4.55], [4.47, 13.78, 0.56], [5.06, 1.66, 7.61], [8.4, 8.41, 1.96], [5.61, 1.73, 2.05], [10.57, 4.91, 5.0], [11.24, 13.97, 8.34], [7.32, 13.21, 7.11], [11.99, 2.59, 8.45], [11.21, 10.43, 10.37], [3.49, 2.49, 1.7], [7.65, 2.81, 9.59], [5.08, 0.28, 3.96], [4.69, 3.98, 5.19], [5.46, 9.92, 6.38], [6.98, 14.55, 10.28], [1.09, 7.11, 8.27], [2.4, 3.33, 9.94], [5.08, 8.27, 3.43], [14.34, 3.46, 13.22], [7.87, 2.54, 5.0], [13.92, 6.17, 0.55], [11.35, 11.42, 14.08], [13.73, 14.5, 13.85], [7.01, 8.42, 13.53], [12.05, 1.08, 4.91], [8.0, 11.92, 12.24], [3.4, 11.47, 11.38], [0.61, 12.2, 7.62], [6.69, 5.03, 2.22], [4.7, 8.46, 9.64], [12.2, 8.09, 7.75]], "Si": [[5.68, 1.93, 5.45], [6.79, 4.46, 4.43], [5.89, 12.05, 5.67], [7.03, 7.09, 3.18], [12.73, 4.57, 14.31]], "Te": [[7.48, 5.26, 8.97], [10.47, 11.94, 2.8], [4.33, 7.58, 1.05], [14.95, 13.99, 10.4], [8.82, 11.39, 14.53], [10.22, 6.65, 1.56], [10.24, 8.28, 9.41], [2.87, 5.53, 13.57], [10.09, 11.68, 6.94], [1.31, 14.39, 3.25], [5.18, 14.1, 8.37], [12.39, 1.39, 12.52], [7.23, 9.51, 11.31], [9.36, 2.6, 0.39], [0.25, 8.29, 6.05], [2.3, 1.98, 12.15], [7.81, 9.21, 7.72], [8.39, 2.79, 12.1], [2.68, 14.08, 11.33], [2.88, 11.28, 1.62], [14.8, 14.27, 6.28], [11.98, 5.48, 7.76], [8.39, 13.69, 3.29], [4.1, 10.93, 8.89], [7.21, 5.28, 12.94], [11.72, 9.38, 12.68], [14.48, 10.28, 3.55], [0.45, 2.35, 8.7], [2.42, 0.16, 0.68], [1.9, 5.81, 3.13], [10.54, 1.04, 7.12], [1.97, 8.96, 11.76], [5.45, 5.54, 10.86], [4.99, 2.06, 12.87], [5.01, 9.85, 14.67], [12.59, 3.63, 4.35], [0.85, 6.27, 11.97], [1.79, 10.59, 5.94], [1.02, 11.76, 14.53], [9.27, 14.87, 14.72], [3.59, 6.81, 7.97], [11.11, 4.05, 11.08], [12.02, 12.29, 5.04], [14.84, 9.82, 10.07], [11.87, 7.46, 3.55], [12.84, 14.51, 1.24], [5.7, 14.4, 12.51], [10.03, 14.8, 12.02], [0.96, 4.62, 0.78]]}}, "density": {"method": "The volume that VASP's r²SCAN+rVV10 gave after the learned potential's quench.", "known_error": "It was about 4% under the measured density in 32 chalcogenide glasses and films.", "g_per_cm3": 4.97}, "thermal_conductivity": {"method": "Calculated by the harmonic theory of Allen and Feldman, in r²SCAN+rVV10 without spin, by our plane-wave PAW DFT code. That relaxed the cell's atoms again at its volume, to 0.003 eV/Å, and found its force constants by perturbation theory, at 300 eV and Γ. They were interpolated to 4×4×4 wavevectors, with the long-ranged forces of the Born charges. A mode's diffusivity sums its couplings to the others by the heat flux, and we gave that sum's delta function a Gaussian's standard deviation of 0.3 meV, which is four spacings of the lower half of the modes. The modes have Bose–Einstein statistics, and the structure is frozen at every temperature. Anharmonicity, the long free paths of sound waves, any electrons' heat and a film's interfaces are left out.", "known_error": "It usually reads low, and it failed its check on changes. For about 35 chalcogenide glasses and films at room temperature, it gave a median of about 0.75 of the measured value, and 0.6 to 1.15 for eight in ten. Most bulk selenides read about 0.7, as did Ge₂Sb₂Te₅, the best-measured film, while one laboratory's films and two Te-rich glasses mostly read high. It followed the changes among bulk Ge–Ga–Se glasses, but among like tellurides it did worse than assuming none. Other temperatures are unchecked, and many such glasses soften or crystallise below 600 K.", "at_300_k_w_per_m_k": 0.129, "along_x_y_and_z_at_300_k_w_per_m_k": [0.124, 0.142, 0.122], "by_temperature_w_per_m_k": {"100 K": 0.122, "150 K": 0.126, "200 K": 0.128, "250 K": 0.129, "300 K": 0.129, "400 K": 0.13, "500 K": 0.13, "600 K": 0.13}}, "dielectric_response": {"method": "Perturbation theory in r²SCAN+rVV10 by our DFT code, on one shifted k-point, with the ions' part from the harmonic modes at Γ. One soft mode can dominate that part in a cell.", "known_error": "These weren't checked against measurements, and defect levels in a quenched cell's gap can inflate them. In 99 chalcogenide cells the electronic constant was a median 6% above that of a method in VASP, and the static one 9%. In this cell, the program warned that the k-points may be too few for this response.", "electronic_dielectric_constant": 13.0, "static_dielectric_constant": 26.0, "mean_born_charges_e": {"Se": -1.18, "Si": 2.5, "Te": 0.85}}, "run_times": ["r²SCAN+rVV10 relaxation, perturbation theory with a field and Allen–Feldman sums in our DFT code (100 atoms): 3,379 s on 16 vCPUs (AMD EPYC)."]}